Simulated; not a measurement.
{"formula": "Ni12As5", "space_group": "I4/m", "property": "optical response and colour of a metal", "method": {"name": "r²SCAN", "program": "dft", "known_error": "In our tests on 21 metals, its reflectance near 633 nm missed the measured one by 4 percentage points in the median, but by 19 to 28 in copper, TiN and AuAl₂, and in an earlier test by 38 in VN."}, "notes": ["The spectrum is that of independent particles, without local fields or spin–orbit coupling. The free electrons' damping isn't calculated, but taken as 0.1 eV. The transitions between bands are smeared by 0.1 eV, and their lifetimes, which would smooth peaks and dips, are left out.", "A reflectance is a flat surface's at normal incidence, and the colour is that of its mirror reflection in daylight. They and ε are means over polarisations. The film is free-standing and has that mean ε, and the sunlight is AM1.5G. The sphere is far smaller than the wavelength, and a value for a range is a mean over photon energy. The dip is the lowest clear local minimum from 390 to 750 nm, and its place is only rough.", "The lowest plasmon is taken as the first energy at which ε₁ rises through zero with an ε₂ under 2, or under 5 if that zero is sharp. The strongest peak of energy loss can lie far higher. Over 8 eV ε₁ often grazes zero, so the plasmon can be many eV wide, and another zero could have counted. Its energy hasn't been tested against measurement."], "caution": "The crystal's structure or ground state is in some doubt; see the notes after the results.", "structure": {"cell": {"a": 8.823, "c": 5.214}, "sites": [["Ni", "8h", 0.0653, 0.354, 0], ["Ni", "16i", 0.1177, 0.8147, 0.2468], ["As", "2a", 0, 0, 0], ["As", "8h", 0.1928, 0.5841, 0]], "relaxed_in": "r²SCAN", "starting_structure": "a guess, made by putting other elements into another crystal's structure, and relaxing or resizing it with learned potentials"}, "values": {"unscreened_plasma_energy_of_free_electrons_eV": 3.15, "least_unscreened_plasma_energy_over_polarisations_eV": 2.9, "polarisation_of_plasmon_and_onset": "along c", "lowest_plasmon_eV": 19.28, "interband_onset_eV": null, "reflectance_percent": {"450 nm": 42, "550 nm": 50, "633 nm": 56, "650 nm": 57}, "permittivity_at_633_nm": {"ε1": -4.1, "ε2": 16}, "dip_in_reflectance": {"wavelength_nm": 410, "reflectance_percent": 39}, "interband_ε2": {"0.5 eV": 69, "0.75 eV": 55, "1 eV": 36, "1.25 eV": 29, "1.5 eV": 24, "2 eV": 16, "3 eV": 9.9, "5 eV": 6.6}, "plasmonic_quality_−ε1/ε2_at_633_nm": 0.25, "colour_CIELAB": {"L*": 76, "a*": 1, "b*": 9, "C*": 9}, "sunlight_absorbed_by_an_opaque_piece_percent": 42, "daylight_through_a_10_nm_film_percent": 32, "width_of_hyperbolic_range_eV": 0.0, "absorption_of_a_small_sphere_in_water_um2_per_um3": {"400 to 700 nm": 20, "700 to 1350 nm": 5.5}, "mean_interband_ε2_from_800_to_2500_nm": 40}, "ground_state": {"method": "r²SCAN", "program": "dft", "energy_above_hull_meV_per_atom": 0, "magnetic_order": "none"}, "notes_on_the_results": {"notes": ["The free electrons' plasma energy is 3.15 eV (2.9 across c and 3.6 along c). The plasmon is given for light polarised along c, where the crystal conducts best. That polarisation's ε₁ first rises through zero at 2.51 eV, but with an ε₂ of 12 that is too damped to count as a plasmon. The lowest zero that is sharp, or has little loss, is the plasmon at 19.28 eV.", "For light polarised along c, the ε₂ of the transitions between bands is already over 1 at 0.3 eV, the lowest energy that is looked at, so no onset is given. A clear window, in which it stays under 1 just above the plasmon, is looked for only where the plasmon lies under 5 eV.", "At 633 nm, depending on the polarisation, it reflects 58% across c and 52% along c, a contrast of 5 points by the unrounded values.", "The absorption of a small sphere of it in water has no strong, clear peak between 0.5 and 5 eV, but rises to 54 μm² per μm³ by 5 eV. The sphere's plasmon needs ε₁ near −3.5 and a small ε₂.", "From 2.52 eV to 2.74 eV, ε₁ is negative for one polarisation and positive for another, and that is the widest of several such stretches. But to count as hyperbolic it has to be larger in size than ε₂ in both, and no such range is 0.05 eV wide. Within that stretch it comes nearest at 2.68 eV, where ε is −0.44 + 10i across c and 0.44 + 11i along c.", "The remaining notes are on the crystal's structure and ground state.", "Learned potentials relaxed some other structures of this formula and put them higher, and DFT didn't calculate them, so one may still be lower."]}, "run_times": {"this_property": ["r²SCAN single point with independent-particle optics (17 atoms, 320 k-points, 80-point k-mesh for the optics, 274 bands, k·p interpolation between the k-points): 62 s on 16 vCPUs (Intel Xeon)."]}}